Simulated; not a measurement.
{"formula": "PdVTe5", "space_group": "Cmcm", "property": "relaxed structure and formation energy", "method": {"name": "r²SCAN+rVV10", "program": "dft", "known_error": "On layered crystals in our tests, it missed measured formation enthalpies by 0.08 eV per atom and volumes by 1.9% on average. Its competing phases and elements may have used any of our builds. Put on one zero, their energies agreed within 0.13 meV per atom in nine of ten, but about one magnetic run in fifty ended in another state."}, "notes": ["The values with spin–orbit coupling rest on a further run, with no atom moved and the spins started along c. All the others leave it out.", "The hull is built from a list of measured and predicted phases of these elements, in the same method. Most of those were relaxed by a learned potential and then loosely by DFT, which in a few left the potential's cell as it was.", "In our tests the cohesive energies of 22 transition metals missed by 0.4 eV per atom on average, and a compound carries its elements' errors in proportion.", "The states at the Fermi level are averaged over about 0.1 eV.", "A label such as Te1 counts that element's sites, in the structure's order.", "The formation energy is relative to fcc Pd (ferromagnetic in r²SCAN+rVV10, unlike the real metal; the moments lower that metal by about 10 meV per Pd atom), bcc V and trigonal Te.", "r²SCAN+rVV10 can give a metal moments that are too large, or that the real one lacks, and can choose the wrong order."], "values": {"formation_energy_eV_per_atom": -0.291, "energy_above_hull_meV_per_atom": 92, "cohesive_energy_eV_per_atom": 3.42, "band_gap_eV": 0.0, "states_at_fermi_level_per_eV_per_atom": 0.35, "unenhanced_sommerfeld_coefficient_mJ_per_K2_per_mol_of_atoms": 0.82, "density_g_per_cm3": 7.07, "volume_Å3_per_atom": 26.69, "magnetic_order": "antiferromagnetic", "kind_of_order_is_decided_in_this_method": true, "net_moment_μB_per_formula_unit": 0.0, "formation_energy_with_spin_orbit_eV_per_atom": -0.288, "band_gap_with_spin_orbit_eV": 0.0, "states_at_fermi_level_with_spin_orbit_per_eV_per_atom": 0.37, "dimensions_of_bonding": 2, "is_polar": false, "nearest_neighbours_Å": {"Pd–Te": 2.68, "V–Te": 2.75}, "neighbours": {"Pd": "6 Te (2 at 2.68 and 4 at 2.70 Å) [PdTe₆ octahedron, angles 80 to 100°]", "V": "8 Te (2 at 2.75, 4 at 2.80 and 2 at 2.85 Å)", "Te1": "2 V at 2.75 Å (84° apart) and 4 Te at 3.24 Å", "Te2": "1 Pd at 2.68 Å, 2 V at 2.80 Å and 1 Te at 3.04 Å", "Te3": "2 Pd at 2.70 Å, 1 V at 2.85 Å and 2 Te at 3.24 Å"}, "shortest_distances_of_other_pairs_Å": {"Pd–Pd": 3.67, "V–V": 3.67}, "lowest_mixture_of_other_formulas": [{"formula": "PdTe2", "space_group": "P-3m1", "share_of_atoms": 0.429, "formation_energy_eV_per_atom": -0.349, "structure_is_from": "the Materials Project"}, {"formula": "VTe2", "space_group": "Pa-3", "share_of_atoms": 0.429, "formation_energy_eV_per_atom": -0.547, "structure_is_by_analogy": true}, {"formula": "Te", "share_of_atoms": 0.143}], "energy_above_that_mixture_meV_per_atom": 92}, "structure": {"cell": {"a": 3.67, "b": 13.116, "c": 15.524}, "sites": [["Pd", "4a", 0, 0, 0], ["V", "4c", 0, 0.4856, 0.25], ["Te", "4c", 0, 0.8297, 0.25], ["Te", "8f", 0, 0.0969, 0.1519], ["Te", "8f", 0, 0.3883, 0.0856]], "relaxed_in": "r²SCAN+rVV10", "before_relaxation": {"source": "a guess, made by putting other elements into a known structure and scaling its cell", "space_group": "Cmcm", "cell": {"a": 3.723, "b": 13.956, "c": 15.191}, "sites": [["Pd", "4a", 0, 0, 0], ["V", "4c", 0, 0.4911, 0.25], ["Te", "4c", 0, 0.8369, 0.25], ["Te", "8f", 0, 0.0978, 0.1445], ["Te", "8f", 0, 0.4, 0.0747]]}}, "notes_on_the_results": {"notes": ["DFT reaches this structure both by itself and after a learned potential has taken the relaxation's first steps. No distortion of lower symmetry was looked for, except any that an order of spins or orbitals brings, so the crystal may be unstable against one.", "Through its 6 Te, Pd shares edges with 2 Pd and 4 V. Through its 8 Te, V shares faces with 2 V, and edges with 4 Pd.", "The strongest bonds, judged by their lengths, form layers, and the shortest contact between those is Te–Te at 3.87 Å.", "Another structure of this formula, one built by analogy in space group Pnma, lies 2 meV per atom above the crystal, which counts as a tie, and its volume is about 2% smaller."]}, "run_times": {"relaxation_and_ground_state": ["The learned potential PET-OMat, first guess at the structure, which DFT may not use (14 atoms): 12 s on 4 vCPUs (AMD EPYC).", "r²SCAN+rVV10 single point, 3 runs (14 atoms): from 27 s (96 k-points, light settings) to 69 s (40 k-points, spin-polarised) on 4 vCPUs (Intel Xeon), summing to 2.1 min.", "r²SCAN+rVV10 single point, 12 runs (light settings): from 13 s (14 atoms, 144 k-points) to 2.8 min (56 atoms, 36 k-points, spin-polarised) on 16 vCPUs, summing to 12 min.", "r²SCAN+rVV10 relaxation, 9 runs: from 25 s (14 atoms, 48 k-points, spin-polarised, 2 steps) to 5.8 min (28 atoms, 60 k-points, spin-polarised, 7 steps) on 16 vCPUs, summing to 19 min.", "r²SCAN+rVV10 relaxation, 2 runs (28 atoms, spin-polarised): 46 min (60 k-points, 10 steps) and 72 min (120 k-points, 5 steps) on 32 vCPUs (Intel Xeon).", "r²SCAN+rVV10 relaxation, 2 runs (14 atoms, 120 k-points, spin-polarised, 8 steps): 26 to 28 min each on 16 vCPUs (Intel Xeon).", "r²SCAN+rVV10 single point (14 atoms, 24 k-points, spin-polarised): 93 s on 16 vCPUs (Intel Xeon).", "r²SCAN+rVV10 single point with band energies (28 atoms, 120 k-points, bands at 124 k-points, spin-polarised): 5.2 min on 16 vCPUs (Intel Xeon).", "r²SCAN+rVV10 single point with density of states (28 atoms, 24 k-points, 192-point k-mesh for the density of states, spin-polarised): 2.1 min on 16 vCPUs (Intel Xeon).", "r²SCAN+rVV10+SOC single point with density of states (28 atoms, 24 k-points, 192-point k-mesh for the density of states): 6.6 min on 16 vCPUs (Intel Xeon).", "Together these used 90 vCPU-hours."]}}